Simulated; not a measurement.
{"formula": "K2NaCuCl5", "space_group": "Cmc2_1", "property": "relaxed structure and formation energy", "method": {"name": "r²SCAN+U+rVV10 (U = 3 eV on Cu)", "program": "dft", "known_error": "On oxides, oxysalts and halides of mono- and divalent Cu in our tests, each left out of the fit of its elements' energies, it missed measured formation enthalpies by 0.02 eV per atom on average. Its competing phases and elements may have used any of our builds. Put on one zero, their energies agreed within 0.13 meV per atom in nine of ten, but about one magnetic run in fifty ended in another state."}, "notes": ["A learned potential took the relaxation's first steps, and DFT finished it. No distortion of lower symmetry was looked for, except any that an order of spins or orbitals brings, so the crystal may be unstable against one.", "The hull is built from a list of measured and predicted phases of these elements, in the same method. Most of those were relaxed by a learned potential and then loosely by DFT, which in a few left the potential's cell as it was.", "The energies of the metals with a U, and of O₂, F₂ and Cl₂, each have a shift that is fitted to measured formation enthalpies.", "A label such as K1 counts that element's sites, in the structure's order.", "The formation energy is relative to bcc K, bcc Na, Cu's fitted energy and Cl₂'s fitted energy.", "Our list of phases has no other structure of this formula, so none was compared.", "Its gap is called direct or indirect in the zone of the magnetic cell, which is twice as large as the crystal's primitive cell and folds its bands.", "In our tests on five chlorides and bromides, the gap in r²SCAN with a U was up to 1.5 eV too narrow.", "r²SCAN+U+rVV10 can choose the wrong magnetic order, or give one to a crystal that really has none."], "caution": "Some of these results are doubtful; see the notes after them.", "values": {"formation_energy_eV_per_atom": -1.69, "energy_above_hull_meV_per_atom": 34, "band_gap_eV": 1.42, "gap_is_direct": true, "least_direct_gap_eV": 1.42, "density_g_per_cm3": 2.57, "volume_Å3_per_atom": 24.53, "magnetic_order": "antiferromagnetic", "kind_of_order_is_decided_in_this_method": true, "net_moment_μB_per_formula_unit": 0.0, "dimensions_of_bonding": 3, "is_polar": true, "nearest_neighbours_Å": {"Cu–Cl": 2.29, "Na–Cl": 2.7, "K–Cl": 2.96}, "neighbours": {"K1": "8 Cl at 2.96 to 3.37 Å", "K2": "7 Cl at 3.06 to 3.29 Å", "Na": "6 Cl at 2.70 to 2.99 Å [NaCl₆ octahedron, uneven bonds, angles 75 to 103°]", "Cu": "5 Cl (1 at 2.29, 2 at 2.37 and 2 at 2.41 Å) [CuCl₅ trigonal bipyramid]", "Cl1": "2 Cu at 2.41 Å (116° apart), 1 Na at 2.72 Å and 1 K at 3.13 Å", "Cl2": "2 Na at 2.70 Å and 3 K (1 at 2.96 and 2 at 3.06 Å)", "Cl3": "1 Cu at 2.37 Å, 2 Na at 2.86 Å and 3 K (1 at 3.29 and 2 at 3.37 Å)", "Cl4": "1 Cu at 2.37 Å, 1 Na at 2.99 Å and 4 K (2 at 3.23 and 2 at 3.26 Å)", "Cl5": "1 Cu at 2.29 Å and 4 K (2 at 3.06 and 2 at 3.07 Å)"}, "shortest_distances_of_other_pairs_Å": {"K–Na": 3.82, "Na–Cu": 3.86, "K–Cu": 3.96}, "lowest_mixture_of_other_formulas": [{"formula": "KCuCl3", "space_group": "P2_1/c", "share_of_atoms": 0.556, "formation_energy_eV_per_atom": -1.373, "structure_is_from": "the Materials Project"}, {"formula": "KCl", "space_group": "Fm-3m", "share_of_atoms": 0.222, "formation_energy_eV_per_atom": -2.232, "structure_is_from": "the Materials Project"}, {"formula": "NaCl", "space_group": "Fm-3m", "share_of_atoms": 0.222, "formation_energy_eV_per_atom": -2.091, "structure_is_from": "the Materials Project"}], "energy_above_that_mixture_meV_per_atom": 34}, "structure": {"cell": {"a": 4.079, "b": 16.657, "c": 12.996}, "sites": [["K", "4a", 0, 0.1005, 0], ["K", "4a", 0, 0.1549, 0.3802], ["Na", "4a", 0, 0.2067, 0.6667], ["Cu", "4a", 0, 0.4791, 0.2486], ["Cl", "4a", 0, 0.0437, 0.655], ["Cl", "4a", 0, 0.2764, 0.0321], ["Cl", "4a", 0, 0.344, 0.3061], ["Cl", "4a", 0, 0.3849, 0.6945], ["Cl", "4a", 0, 0.5202, 0.4172]], "relaxed_in": "r²SCAN+U+rVV10 (U = 3 eV on Cu)", "before_relaxation": {"source": "a calculated one from the Alexandria database", "space_group": "Cmc2_1", "cell": {"a": 4.082, "b": 18.743, "c": 13.017}, "sites": [["K", "4a", 0, 0.128, 0], ["K", "4a", 0, 0.1316, 0.356], ["Na", "4a", 0, 0.2101, 0.6468], ["Cu", "4a", 0, 0.4431, 0.2516], ["Cl", "4a", 0, 0.042, 0.6702], ["Cl", "4a", 0, 0.2976, 0.0069], ["Cl", "4a", 0, 0.3264, 0.3005], ["Cl", "4a", 0, 0.3534, 0.6763], ["Cl", "4a", 0, 0.4974, 0.4053]]}}, "notes_on_the_results": {"notes": ["The crystal's relaxation moved far from the starting structure.", "Through its 6 Cl, Na shares edges with 2 Na and 2 Cu, and a corner with 1 Cu. Through its 5 Cl, Cu shares edges with 2 Na, and corners with 1 Na and 2 Cu (Cu–Cl–Cu 116°). That count leaves out K.", "Occupations of the d shells' natural orbitals, out of 1 for each spin, with U = 3 eV on Cu: Cu, majority 1.00 × 4, 0.99 and minority 1.00 × 4, 0.43.", "The electrons with a U may settle in several states, and this is the lowest that a search found in this cell."]}, "run_times": {"relaxation_and_ground_state": ["The learned potential PET-MAD, first guess at the structure, which DFT may not use (18 atoms): 16 s on 4 vCPUs (AMD EPYC).", "r²SCAN+U+rVV10 single point, 8 runs (18 atoms): from 22 s (20 k-points, spin-polarised, light settings) to 65 s (20 k-points, spin-polarised) on 4 vCPUs (Intel Xeon), summing to 5.5 min.", "r²SCAN+U+rVV10 single point, 19 runs (spin-polarised): from 9 s (36 atoms, 10 k-points, light settings) to 94 s (36 atoms, 12 k-points, light settings) on 16 vCPUs, summing to 10 min.", "r²SCAN+U+rVV10 search for the lowest filling of the orbitals, 2 runs (spin-polarised, light settings): 62 s (36 atoms, 4 k-points) and 27 min (18 atoms, 10 k-points) on 4 vCPUs (Intel Xeon).", "r²SCAN+U+rVV10 relaxation, 2 runs (18 atoms, 81 k-points, spin-polarised): 24 s (2 steps) and 39 s (9 steps) on 16 vCPUs.", "r²SCAN+U+rVV10 single point with band energies, 2 runs (36 atoms, 72 k-points, spin-polarised): 57 s (bands at 21 k-points) and 3.0 min (bands at 48 k-points) on 16 vCPUs.", "Together these used 6.3 vCPU-hours."]}}